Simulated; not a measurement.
{"formula": "Ti3Ni5P4", "space_group": "Pm", "property": "relaxed structure and formation energy", "method": {"name": "r²SCAN", "program": "dft", "known_error": "On compounds other than oxides and halides in our tests, it missed measured formation enthalpies by 0.06 eV per atom and volumes by 1.6% on average. Its competing phases and elements may have used any of our builds. Put on one zero, their energies agreed within 0.13 meV per atom in nine of ten, but about one magnetic run in fifty ended in another state."}, "notes": ["A learned potential took the relaxation's first steps, and DFT finished it. No distortion of lower symmetry was looked for, except any that an order of spins or orbitals brings, so the crystal may be unstable against one.", "The hull is built from a list of measured and predicted phases of these elements, in the same method. Most of those were relaxed by a learned potential and then loosely by DFT, which in a few left the potential's cell as it was.", "In our tests the cohesive energies of 22 transition metals missed by 0.4 eV per atom on average, and a compound carries its elements' errors in proportion.", "The states at the Fermi level are averaged over about 0.1 eV.", "A label such as Ti1 counts that element's sites, in the structure's order.", "The formation energy is relative to ω-Ti (lower in r²SCAN than its usual form), ferromagnetic fcc Ni and black P (measured enthalpies usually start from red P or else from white P, which lies higher).", "Our list of phases has no other structure of this formula, so none was compared."], "structure": {"cell": {"a": 5.93, "b": 3.555, "c": 6.832, "beta": 90.46}, "sites": [["Ti", "1a", 0, 0, 0], ["Ti", "1a", 0.4967, 0, 0.8492], ["Ti", "1b", 0.5506, 0.5, 0.4936], ["Ni", "1a", 0.3872, 0, 0.2373], ["Ni", "1a", 0.8833, 0, 0.6057], ["Ni", "1b", 0.0561, 0.5, 0.3321], ["Ni", "1b", 0.1683, 0.5, 0.7309], ["Ni", "1b", 0.6703, 0.5, 0.1151], ["P", "1a", 0.2544, 0, 0.5429], ["P", "1a", 0.7742, 0, 0.2959], ["P", "1b", 0.2888, 0.5, 0.0545], ["P", "1b", 0.7911, 0.5, 0.801]], "relaxed_in": "r²SCAN", "before_relaxation": {"source": "a guess, made by putting other elements into another crystal's structure, and relaxing or resizing it with learned potentials", "space_group": "Pm", "cell": {"a": 5.939, "b": 3.57, "c": 6.802, "beta": 90.6}, "sites": [["Ti", "1a", 0, 0, 0], ["Ti", "1a", 0.4974, 0, 0.8522], ["Ti", "1b", 0.5478, 0.5, 0.4939], ["Ni", "1a", 0.3875, 0, 0.239], ["Ni", "1a", 0.882, 0, 0.6083], ["Ni", "1b", 0.0501, 0.5, 0.33], ["Ni", "1b", 0.1683, 0.5, 0.7324], ["Ni", "1b", 0.6695, 0.5, 0.1156], ["P", "1a", 0.2526, 0, 0.5445], ["P", "1a", 0.7723, 0, 0.2966], ["P", "1b", 0.2889, 0.5, 0.0588], ["P", "1b", 0.7922, 0.5, 0.8022]]}}, "values": {"formation_energy_eV_per_atom": -0.972, "energy_above_hull_meV_per_atom": 9, "cohesive_energy_eV_per_atom": 5.21, "band_gap_eV": 0.0, "states_at_fermi_level_per_eV_per_atom": 0.46, "unenhanced_sommerfeld_coefficient_mJ_per_K2_per_mol_of_atoms": 1.08, "density_g_per_cm3": 6.47, "volume_Å3_per_atom": 12.0, "magnetic_order": "none", "dimensions_of_bonding": 3, "is_polar": true, "nearest_neighbours_Å": {"Ni–P": 2.21, "Ti–P": 2.43}, "neighbours": {"Ti1": "5 P (1 at 2.43, 2 at 2.49 and 2 at 2.55 Å), 8 Ni at 2.75 to 2.90 Å and 2 Ti at 3.13 and 3.15 Å", "Ti2": "5 P (2 at 2.51, 1 at 2.53 and 2 at 2.58 Å), 6 Ni (3 at 2.74, 2 at 2.75 and 1 at 2.84 Å) and 4 Ti (2 at 3.03, 1 at 3.13 and 1 at 3.15 Å) [1 more P at 3.46 Å]", "Ti3": "5 P (2 at 2.52, 1 at 2.53 and 2 at 2.60 Å), 8 Ni at 2.67 to 3.20 Å and 2 Ti at 3.03 Å [1 more P at 3.37 Å]", "Ni1 and Ni2": "4 P at 2.21 to 2.33 Å, 4 Ni at 2.59 to 2.78 Å and 4 Ti at 2.67 to 2.84 Å [NiP₄ tetrahedron, angles 96 to 119°]", "Ni3": "5 P (1 at 2.35, 2 at 2.45 and 2 at 2.57 Å), 6 Ni at 2.72 to 2.80 Å and 4 Ti (2 at 2.90, 1 at 3.13 and 1 at 3.20 Å)", "Ni4 and Ni5": "4 P at 2.25 to 2.32 Å, 3 Ni at 2.59 to 2.80 Å and 5 Ti at 2.69 to 2.80 Å [NiP₄ tetrahedron, angles 95 to 118°]", "P1": "6 Ni (1 at 2.24, 3 at 2.25 and 2 at 2.57 Å) and 3 Ti (2 at 2.52 and 1 at 2.53 Å)", "P2": "6 Ni at 2.21 to 2.45 Å and 3 Ti (1 at 2.43 and 2 at 2.60 Å)", "P3": "5 Ni at 2.25 to 2.35 Å and 4 Ti (2 at 2.49 and 2 at 2.58 Å)", "P4": "4 Ni (1 at 2.27 and 3 at 2.29 Å) and 5 Ti (2 at 2.51, 1 at 2.53 and 2 at 2.55 Å)"}, "lowest_mixture_of_other_formulas": [{"formula": "TiNiP", "space_group": "Pnma", "share_of_atoms": 0.65, "formation_energy_eV_per_atom": -1.131, "structure_is_from": "the Materials Project"}, {"formula": "Ti2Ni12P7", "space_group": "P-6", "share_of_atoms": 0.35, "formation_energy_eV_per_atom": -0.704, "structure_is_by_analogy": true}], "energy_above_that_mixture_meV_per_atom": 9}, "notes_on_the_results": {"notes": ["Through its 5 P, Ti1 shares edges with 4 Ti and 8 Ni, and corners with 8 Ti (Ti–P–Ti 135 to 139°) and 8 Ni. Through its 5 P, Ti2 shares edges with 6 Ti and 6 Ni, and corners with 4 Ti (Ti–P–Ti 138 to 139°) and 12 Ni. Through its 5 P, Ti3 shares edges with 4 Ti and 8 Ni, and corners with 4 Ti (Ti–P–Ti 135 to 136°) and 12 Ni. Through its 4 to 5 P, each Ni shares edges with 4 to 5 Ti and 3 to 8 Ni, and corners with 5 to 8 Ti and 8 to 11 Ni (Ni–P–Ni 102 to 144°).", "The relaxed crystal is itself among the listed phases, one built by analogy with a form of Ti₃Fe₅P₄.", "No lower state came from starting with parallel or opposed spins."]}, "run_times": {"relaxation_and_ground_state": ["The learned potential PET-OMat, first guess at the structure, which DFT may not use (12 atoms): 10 s on 4 vCPUs (Intel Xeon).", "r²SCAN single point, 5 runs (12 atoms): from 20 s (216 k-points, light settings) to 28 s (250 k-points, light settings) on 4 vCPUs (AMD EPYC), summing to 2.0 min.", "r²SCAN single point, 8 runs: from 13 s (12 atoms, 216 k-points, spin-polarised, light settings) to 35 s (24 atoms, 112 k-points, spin-polarised, light settings) on 16 vCPUs (AMD EPYC), summing to 2.8 min.", "r²SCAN relaxation (12 atoms, 280 k-points, 6 steps): 21 s on 16 vCPUs (AMD EPYC).", "r²SCAN single point with band energies (12 atoms, 320 k-points, bands at 420 k-points): 28 s on 16 vCPUs (AMD EPYC).", "Together these used 67 vCPU-minutes."]}}